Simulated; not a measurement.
{"formula": "YScIn", "space_group": "I4mm", "property": "altermagnetism and spin splitting", "method": {"name": "r²SCAN", "program": "dft", "known_error": "Its classing of a given order agreed with a second analysis for all 137 antiferromagnets in our tests, so it is as sure as the calculated order and structure."}, "notes": ["In the calculated order, spins are parallel out to 3.64 Å, and opposed in all of the Sc–Y pairs at 3.66 Å and in none of the Sc–Sc pairs at 5.15 Å. The real crystal's pattern can be another.", "The remaining notes are on the crystal's structure and ground state.", "r²SCAN can give a metal moments that are too large, or that the real one lacks, and can choose the wrong order."], "caution": "The crystal's structure or ground state is in some doubt; see the notes after the results.", "structure": {"cell": {"a": 3.645, "c": 11.801}, "sites": [["Y", "2a", 0, 0, 0], ["Sc", "2a", 0, 0, 0.3104], ["In", "2a", 0, 0, 0.6718]], "relaxed_in": "r²SCAN", "starting_structure": "a calculated one from the Alexandria database"}, "values": {"is_altermagnet": false, "largest_spin_moment_within_a_sphere_μB": 0.46}, "ground_state": {"method": "r²SCAN", "program": "dft", "energy_above_hull_meV_per_atom": 99, "magnetic_order": "antiferromagnetic"}, "notes_on_the_results": {"notes": ["It isn't an altermagnet, since a translation takes one spin's atoms to the other's, which makes the two spins' bands the same at every k-point. None of the orders that were searched is one.", "The remaining notes are on the crystal's structure and ground state.", "The crystal's relaxation moved far from the starting structure.", "Another structure of this formula, one from Alexandria in space group P6_3/mmc, lies 81 meV per atom below the crystal."]}}